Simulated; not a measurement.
{"formula": "VIr", "space_group": "Cmmm", "property": "vacancy", "of": {"defect": "Ir vacancy", "charge": 0}, "method": {"name": "r²SCAN supercell, relaxed in a fixed cell", "program": "dft", "known_error": "In 25 pure metals the vacancy's energy was 0.3 eV from the measured one on average and up to 1.1 eV off; no alloy or metallic compound was checked, and of magnetic compounds only two oxides, whose O vacancies were 0.3 and 0.9 eV too high."}, "notes": ["Those differ slightly, which adds to the error of any difference between the runs, and can by itself fail a check.", "The values leave out spin–orbit coupling."], "caution": "The crystal's structure or ground state is in some doubt; see the notes after the results.", "structure": {"cell": {"a": 5.745, "b": 6.731, "c": 2.811}, "sites": [["V", "4g", 0.2034, 0, 0], ["Ir", "4j", 0, 0.2832, 0.5]], "relaxed_in": "r²SCAN", "starting_structure": "a measured one from the Crystallography Open Database"}, "values": {"formation_energy_with_its_atom_put_in_its_element_eV": null, "element_as": null, "change_of_net_moment_muB": null}, "ground_state": {"method": "r²SCAN", "program": "dft", "energy_above_hull_meV_per_atom": 0, "magnetic_order": "antiferromagnetic", "kind_of_order_is_decided_in_this_method": false}, "notes_on_the_results": {"notes": ["Its energy isn't settled. It changes the moments of atoms over 5.2 Å away by up to 0.4 μB, so the supercell has left the crystal's magnetic state. In a supercell of 64 atoms that repeats every 10.5 Å, the calculation gave 3.35 eV for the vacancy, against fcc Ir (space group Fm-3m). A lone vacancy's energy in this crystal may be very different, so nothing here counts as a value. A learned potential (PET-OMat) gave DFT its first guess.", "The remaining notes are on the crystal's structure and ground state.", "The magnetic order is undecided, since the lowest states are too close to rank with confidence. DFT often gives a metal weak moments that the real one lacks, so this one's may not be real."]}, "run_times": {"this_property": ["The learned potential PET-OMat, relaxations of a supercell with a vacancy (63 atoms, 1 defect position): 27 s on 16 vCPUs (AMD EPYC).", "r²SCAN relaxation in a fixed cell, with its SCF unconverged (63 atoms, 16 k-points, spin-polarised, 4 steps): 47 min on 16 vCPUs (AMD EPYC).", "r²SCAN relaxation in a fixed cell (63 atoms, 16 k-points, spin-polarised, 5 steps): 58 min on 32 vCPUs (AMD EPYC).", "r²SCAN single point, 2 runs (spin-polarised): 18 s (4 atoms, 3,072 k-points) and 12 min (63 atoms, 16 k-points) on 16 vCPUs (AMD EPYC).", "r²SCAN single point (4 atoms, 256 k-points, spin-polarised): 12 s on 4 vCPUs (AMD EPYC).", "r²SCAN single point (63 atoms, 192 k-points, spin-polarised): 12 min on 32 vCPUs (AMD EPYC).", "r²SCAN relaxation in a fixed cell (64 atoms, 16 k-points, spin-polarised, 5 steps): 3.4 min on 16 vCPUs (AMD EPYC).", "Together these used 54 vCPU-hours.", "Its runs, timed or not, include those on the perfect crystal, but not any shared ones behind its element's energy."]}}